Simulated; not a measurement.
{"material": "amorphous Al₀.₇Y₀.₃O₁.₅ on 4H-SiC", "family": "amorphous insulators on GaN and silicon carbide", "design": {"channel": "4H-SiC", "host": "Al", "guest": "Y", "share": 0.3, "nitrogen": 0}, "what": "band alignment of amorphous Al₀.₇Y₀.₃O₁.₅ on 4H-SiC(0001)", "method": "The line-up is the mean of 10 stacks in r²SCAN, and the insulator's edges are the median of 6 vibrating cells in dielectric-dependent PBE0. All were quenched with the learned potential PET-MAD. The channel's edges are HSE06's, with spin–orbit coupling. The code is our DFT code, but for the channel's lattice and spin–orbit shift and the permittivity, which are VASP's. The interfaces are abrupt, with no interlayer. A stack has a gap if r²SCAN gives it over 0.3 eV at its one k-point. The others are averaged in, and the barriers are unsound if they are the majority. VASP is version 6.6.1, in our patched build r9 for the channel, and our patched build r10 for the permittivity. Stacks and cells of the glass are tested by their structures, with limits of our own, and those that fail are left out of the means. A stack fails if no chain of bonds leads through its insulator, if it holds a molecule of N₂, or if it partly crystallised. A cell of the glass fails for either of the last two reasons, and also counts as partly crystallised if neighbouring cations' bond-order vectors q₆ overlap by over 0.5 on average. One with a bond between two anions is also run in r²SCAN on 2×2×2 k-points, and fails unless it has a gap of at least 0.5 eV there. Any that fail several tests are counted under only one. The method's own check against measurements was made without these tests. PET-MAD gives forces in two ways, as the gradient of its energy and by a quicker direct prediction, which needn't agree with it. The glass alone was quenched with the gradient. The stacks, and the glasses in the method's own check against measurements, were quenched with the direct forces. On average, the middles of the stacks' films are 90% as dense as the glass. The optical permittivity is from r²SCAN in VASP.", "check_against_measurements": {"summary": "Barriers for holes were compared with 18 photoemission values from three groups, mostly of simple oxides on GaN. A change of insulator within one group's values was 0.63 eV off, against 1.03 eV for predicting no change, but among the metal oxides alone it was hardly better than predicting no change. Barriers for electrons failed the same check (1.6 eV off, no better than no change), and oxynitrides, the interface's own dipole and the other properties are unchecked.", "properties": {"barrier for holes": {"bar": "missed, with an error in a change of 0.63 eV, where 0.5 was allowed and predicting no change gives 1.03", "least_change_taken_as_resolved": "0.65 eV"}}, "failed": {"barrier for electrons": "an error in a change of 1.63 eV, against a bar of 0.50 and 1.60 for predicting no change"}}, "known_limit": "Against 12 measured cases on GaN and SiC, ten of this method's conduction edges were within about 0.8 eV, as often high as low. MgO's was about 3 eV too low, and that of an oxide of Al and Ti 1.5 eV too high. So a change in the barrier for electrons between insulators was no better than predicting none.", "caveats": ["By our own rule, a cell is partly crystallised if its cations' strongest Bragg peak is over half a perfect crystal's. Glassy ones have 0.15 to 0.4 of it, and some lie between.", "The hybrid's gaps of these glasses can miss those of real films by about 2 eV either way. Silica's is 9.9 eV against a measured 8.9 (Afanas'ev and Stesmans, 2000), and MgO's barriers on GaN are 2.3 eV for holes and 0.1 for electrons, against a measured 1.2 and 2.8 (Supardan and colleagues, 2019)."], "against_photoemission": "This very pair wasn't compared. In the check's Al₂O₃ on 4H-SiC, the insulator's conduction edge over the channel's valence edge is 0.82 eV below one group's measured value, and the barrier for holes is 0.71 eV above one group's measured value. This design may miss by another amount.", "percent_of_stacks_with_a_gap": 100.0, "channel_gap_ev": 3.137, "values": {"electron_barrier_ev": 0.988, "hole_barrier_ev": 2.472, "insulator_gap_ev": 6.597, "density_g_cm3": 3.71, "optical_permittivity": 3.046}, "standard_errors_of_sampling": {"electron_barrier_ev": 0.098, "hole_barrier_ev": 0.102, "insulator_gap_ev": 0.047, "density_g_cm3": 0.049, "optical_permittivity": 0.028}, "tests_of_the_structures": {"stacks": {"calculated": 10, "passed": 10}, "cells_of_the_glass": {"calculated": 6, "passed": 6}}, "definitions": "The barrier for holes is the channel's valence edge less the insulator's, and that for electrons is the insulator's conduction edge less the channel's. By our own rule, the glass's valence edge passes over one filled level for every 20 anions, which in oxides usually puts it 0.2 to 0.7 eV under the highest, and with nitrogen can put it further. Its conduction edge passes over up to as many empty levels that are spread over fewer than ten atoms.", "run_times": ["r²SCAN and HSE06 on the channel's crystal in our DFT code (8 atoms): 8 s on 16 vCPUs (Intel Xeon).", "melt and quench of the insulator on the channel with PET-MAD, 10 runs (290 atoms): 808 to 1,648 s each on 16 vCPUs (AMD EPYC, Intel Xeon).", "r²SCAN relaxation of the stack in our DFT code, 10 runs (386 atoms): 159 to 420 s each on 16 vCPUs (AMD EPYC, Intel Xeon).", "melt, quench and vibrations of the glass with PET-MAD, on its energy's gradient, 6 runs (115 atoms): 2,266 to 3,329 s each on 4 vCPUs (AMD EPYC, Intel Xeon).", "r²SCAN relaxation of the glass in our DFT code, 6 runs (115 atoms): 130 to 375 s each on 16 vCPUs (Intel Xeon).", "levels of the glass in our DFT code, once with HSE06 and twice with dielectric-dependent PBE0, 6 runs (115 atoms): 246 to 623 s each on 16 vCPUs (Intel Xeon)."]}